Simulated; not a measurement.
{"formula": "CaSnO3", "space_group": "Pnma", "property": "the elastic constants, and the bulk, shear and Young's moduli, in a hybrid", "method": {"name": "small strains in a hybrid, starting from the crystal as relaxed in r²SCANh", "program": "dft", "run_in": "r²SCANh", "as_run": ["The DFT code strained the relaxed crystal in r²SCANh. Its stresses are corrected for a coarse k-mesh by runs of r²SCAN."], "in_general": "The crystal is strained slightly along each independent direction, in the hybrid that relaxed it and its own magnetic order. Each cell's atoms are relaxed on a coarse k-mesh, and r²SCAN's change of stress on a fine one corrects for that, except in a magnetic or correlated insulator, or where a strain nearly closes r²SCAN's gap. The moduli are Hill's means at 0 K. The DFT code relaxes the crystal and each strained cell's atoms, and gives the stresses. Our own scripts combine them and fit the constants."}, "notes": ["The DFT code strained the relaxed crystal in r²SCANh. Its stresses are corrected for a coarse k-mesh by runs of r²SCAN."], "values": {"bulk_modulus_in_GPa": 173, "shear_modulus_in_GPa": 93, "Young's_modulus_in_GPa": 236}, "structure": {"cell": {"a": 5.665, "b": 7.872, "c": 5.499}, "sites": [["Ca", "4c", 0.0526, 0.25, 0.4861], ["Sn", "4a", 0, 0, 0], ["O", "4c", 0.4624, 0.25, 0.6022], ["O", "8d", 0.2018, 0.5536, 0.6985]], "relaxed_in": "r²SCANh", "starting_structure": "a measured one from the Crystallography Open Database"}, "notes_on_the_results": {"notes": ["Elastic constants in GPa (atoms relaxed under strains of about 1%, x along a and y in the plane of a and b): C₁₁ = 314, C₁₂ = 106, C₁₃ = 126, C₂₂ = 296, C₂₃ = 104, C₃₃ = 275, C₄₄ = 84.3, C₅₅ = 94.2, C₆₆ = 103.", "A polycrystal, by Hill's mean: bulk modulus 173 GPa, shear modulus 92.5 GPa, Young's modulus 236 GPa, Poisson's ratio 0.27.", "Held at r²SCANh's lattice and not its own, and with its atoms relaxed, r²SCAN gives a bulk modulus of 173 GPa and a shear modulus of 90.3 GPa."]}, "run_times": {"this_calculation": ["r²SCAN relaxation in a fixed cell for the elastic constants, 7 runs (20 atoms, 72 k-points): from 9 s to 29 s (both of those: 4 steps) on 16 vCPUs, summing to 98 s.", "r²SCANh relaxation in a fixed cell for the elastic constants, 6 runs (20 atoms, 18 k-points): from 13 s (2 steps) to 42 s (3 steps) on 16 vCPUs, summing to 2.5 min.", "r²SCAN single point for the elastic constants, 12 runs (20 atoms): from 8 s (18 k-points) to 34 s (72 k-points) on 4 vCPUs, summing to 4.0 min.", "Together these used 82 vCPU-minutes."]}}